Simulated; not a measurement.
{"formula": "CuNiSnS4", "space_group": "Imma", "property": "plasma frequency and Fermi velocity", "method": {"name": "r²SCAN", "program": "The DFT code and BoltzTraP2 26.3.1", "known_error": "In our tests on 28 metals, its plasma frequencies missed the measured ones by 13% in the median and were mostly too high, most of all in the magnets Fe and FeSn, at 1.7 and 2.6 times the measured."}, "notes": ["BoltzTraP2 interpolated the bands from 171 irreducible k-points. The sums over the Fermi surface are at 300 K, without spin–orbit coupling. The plasma frequency is Drude's, unscreened. All electrons are taken to have one mean free path λ, which isn't calculated. Correlations that make electrons heavier are left out.", "These are the figures of the magnetic order that is given, and can change much with that order.", "The remaining notes are on the crystal's structure and ground state.", "Without a U, r²SCAN can turn an insulating sulfide or selenide with moments into a metal, as r²SCAN did GaV₄S₈ in our tests, though most such metals had no gap in HSE06 either.", "r²SCAN can give a metal moments that are too large, or that the real one lacks, and can choose the wrong order."], "values": {"plasma_frequency_eV": 1.61, "rms_fermi_velocity_1e5_m_per_s": 2.48, "resistivity_times_mean_free_path_1e-16_ohm_m2": 51.3, "lowest_plasma_frequency_eV": 1.46, "highest_plasma_frequency_eV": 1.8, "resistivity_times_mean_free_path_along_best_axis_1e-16_ohm_m2": 39.5, "resistivity_times_mean_free_path_along_worst_axis_1e-16_ohm_m2": 62.4, "spin_polarisation_of_current_percent": 100}, "structure": {"cell": {"a": 7.091, "b": 7.237, "c": 9.963}, "sites": [["Cu", "4e", 0, 0.25, 0.6343], ["Ni", "4c", 0.25, 0.25, 0.25], ["Sn", "4a", 0, 0, 0], ["S", "8h", 0, 0.024, 0.2521], ["S", "8i", 0.2474, 0.25, 0.4852]], "relaxed_in": "r²SCAN", "starting_structure": "a calculated one from the Alexandria database"}, "ground_state": {"method": "r²SCAN", "program": "dft", "energy_above_hull_meV_per_atom": 26, "magnetic_order": "ferromagnetic"}, "notes_on_the_results": {"notes": ["The plasma frequency is 1.80 eV along b, 1.55 along a and 1.46 along c, with a root mean square of 1.61.", "The resistivity times λ is 39.5 × 10⁻¹⁶ Ω m² along b, 58.4 along a and 62.4 along c, with a harmonic mean of 51.3.", "The mean plasma frequency is 1.61 eV for the majority spin and 0.00 eV for the minority spin, which add in squares. In these sums the two spins have 0.29 and 0.00 states per eV and atom. With one relaxation time, the current's spin polarisation is 100%, in favour of the majority spin."]}, "run_times": {"this_property": ["r²SCAN single point with band energies, 3 runs (14 atoms, 384 k-points, spin-polarised): from 28 s (bands at 58 k-points) to 61 s (bands at 320 k-points) on 16 vCPUs (AMD EPYC), summing to 2.2 min.", "BoltzTraP2, band interpolation and Boltzmann transport, 2 runs (14 atoms, 13 bands): 4 s (58 irreducible k-points) and 4 s (171 irreducible k-points) on 4 vCPUs (AMD EPYC).", "Together these used 36 vCPU-minutes."]}}